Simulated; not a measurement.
{"formula": "La3Ir7Cu2", "space_group": "R-3m", "property": "optical response and colour of a metal", "method": {"name": "r²SCAN", "program": "dft", "known_error": "In our tests on 21 metals, its reflectance near 633 nm missed the measured one by 4 percentage points in the median, but by 19 to 28 in copper, TiN and AuAl₂, and in an earlier test by 38 in VN."}, "notes": ["The spectrum is that of independent particles, without local fields or spin–orbit coupling. The free electrons' damping isn't calculated, but taken as 0.1 eV. The transitions between bands are smeared by 0.1 eV, and their lifetimes, which would smooth peaks and dips, are left out.", "A reflectance is a flat surface's at normal incidence, and the colour is that of its mirror reflection in daylight. They and ε are means over polarisations. The film is free-standing and has that mean ε, and the sunlight is AM1.5G. The sphere is far smaller than the wavelength, and a value for a range is a mean over photon energy.", "r²SCAN misplaces the f levels of La, so the transitions from or to them are unreliable.", "The lowest plasmon is taken as the first energy at which ε₁ rises through zero with an ε₂ under 2, or under 5 if that zero is sharp. The strongest peak of energy loss can lie far higher. Over 8 eV ε₁ often grazes zero, so the plasmon can be many eV wide, and another zero could have counted. Its energy hasn't been tested against measurement."], "values": {"unscreened_plasma_energy_of_free_electrons_eV": 2.5, "least_unscreened_plasma_energy_over_polarisations_eV": 2.09, "polarisation_of_plasmon_and_onset": "across c", "lowest_plasmon_eV": 12.98, "interband_onset_eV": null, "reflectance_percent": {"450 nm": 56, "550 nm": 62, "633 nm": 65, "650 nm": 66}, "permittivity_at_633_nm": {"ε1": -9.3, "ε2": 28}, "interband_ε2": {"0.5 eV": 72, "0.75 eV": 70, "1 eV": 59, "1.25 eV": 51, "1.5 eV": 45, "2 eV": 27, "3 eV": 15, "5 eV": 8.4}, "plasmonic_quality_−ε1/ε2_at_633_nm": 0.33, "colour_CIELAB": {"L*": 83, "a*": 1, "b*": 5, "C*": 5}, "sunlight_absorbed_by_an_opaque_piece_percent": 36, "daylight_through_a_10_nm_film_percent": 18, "width_of_hyperbolic_range_eV": 0.0, "absorption_of_a_small_sphere_in_water_um2_per_um3": {"400 to 700 nm": 13, "700 to 1350 nm": 3.0}, "mean_interband_ε2_from_800_to_2500_nm": 59}, "structure": {"cell": {"a": 5.393, "c": 25.58}, "sites": [["La", "3a", 0, 0, 0], ["La", "6c", 0, 0, 0.14], ["Ir", "3b", 0, 0, 0.5], ["Ir", "18h", 0.1648, 0.8352, 0.2529], ["Cu", "6c", 0, 0, 0.3341]], "relaxed_in": "r²SCAN", "starting_structure": "a calculated one from the Alexandria database"}, "ground_state": {"method": "r²SCAN", "program": "dft", "energy_above_hull_meV_per_atom": 0, "magnetic_order": "none"}, "notes_on_the_results": {"notes": ["The free electrons' plasma energy is 2.50 eV (2.7 across c and 2.1 along c). The plasmon is given for light polarised across c, where the crystal conducts best. That polarisation's ε₁ first rises through zero at 0.44 eV, but with an ε₂ of 93 that is too damped to count as a plasmon. The lowest zero that is sharp, or has little loss, is the plasmon at 12.98 eV.", "For light polarised across c, the ε₂ of the transitions between bands is already over 1 at 0.3 eV, the lowest energy that is looked at, so no onset is given. A clear window, in which it stays under 1 just above the plasmon, is looked for only where the plasmon lies under 5 eV.", "At 633 nm, depending on the polarisation, it reflects 62% across c and 71% along c, a contrast of 9 points.", "The absorption of a small sphere of it in water has no strong, clear peak between 0.5 and 5 eV, but rises to 63 μm² per μm³ by 5 eV. The sphere's plasmon needs ε₁ near −3.5 and a small ε₂.", "From 1.34 eV to 1.63 eV, ε₁ is negative for one polarisation and positive for another, and that is the widest of several such stretches. But to count as hyperbolic it has to be larger in size than ε₂ in both, and no such range is 0.05 eV wide. Within that stretch it comes nearest at 1.43 eV, where ε is −3.9 + 47i across c and 4.4 + 51i along c."]}, "run_times": {"this_property": ["r²SCAN single point with independent-particle optics (12 atoms, 256 k-points, 231 bands, k·p interpolation between the k-points): 3.1 min on 4 vCPUs (AMD EPYC)."]}}